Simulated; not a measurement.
{"formula": "BiAl2S4", "space_group": "P4/nnc", "property": "point defect", "of": {"defect": "O on S's site"}, "method": {"name": "r²SCAN supercell at one k-point, searched from several starting structures in PBEsol, corrected for its size, and set against HSE06's band edges", "program": "VASP 6.6.1, with our DFT code for the band edges and the permittivity, and pydefect 0.10.1 for the correction", "known_error": "This sort of defect wasn't checked systematically, but donors' levels deeper than 0.1 eV were 0.4 eV from measured ones on average, and anion vacancies' 0.6 eV; formation energies were 0.5 eV off for Schottky and Frenkel pairs, nearly all in halides, and a like calculation of neutral oxygen vacancies was 0.8 eV off."}, "notes": ["Charges from +4 to −2 were calculated, in a supercell of 56 atoms whose images lie 10.8 Å apart. There, at one mean-value k-point, away from Γ, VASP relaxed 21 defect structures with PBEsol, and then, with r²SCAN, the best at each charge that the defect held. A relaxation stops, often at its first step in the second functional, once it is predicted to gain under 4 meV more in the first or 8 meV in the second, and that gain is counted. One that runs out of steps may have up to 50 meV left. The size correction (after Kumagai and Oba) uses a static permittivity of 7.6 to 15.8 by axis.", "An electron that might trap itself beside it wasn't sought. Only the nearest neighbours are listed, so longer bonds may be left out. In such a compound of Bi, HSE06's gap may be too wide as well as too narrow, and the levels' depths err with it. The edges' error also passes into the formation energies of charged states, and of those with a shallow or localised carrier.", "The remaining notes are on the crystal's structure and ground state.", "Without spin–orbit coupling, the gap in r²SCAN of a compound of Pb, Bi or Po can be far wider than the real one, as it is in PbTe and Bi₂Te₃.", "With spin–orbit coupling a gap in r²SCAN is usually too narrow, so it needn't be nearer the real one than the gap without."], "caution": "Some of these results are doubtful; see the notes after them.", "values": {"host_band_gap_eV": 3.38, "stable_charges": null, "transition_levels": [{"charges": "+4/0", "above_valence_band_eV": null, "below_conduction_band_eV": null}], "formation_energy_with_fermi_level_at_valence_band_top_eV": {"+4": null, "0": 1.12}, "formation_energy_with_fermi_level_in_mid_gap_eV": 1.12, "growth_for_these_energies": {"favours_the_defect": "most", "chemical_potentials_from_elements_at_0_K_eV": {"O": -4.05, "S": -0.71}, "in_equilibrium_with": ["elemental Bi", "solid Bi₂S₃ from the Materials Project", "solid Al₂O₃ from the Materials Project"]}}, "structure": {"origin_choice": 2, "cell": {"a": 7.621, "c": 11.944}, "sites": [["Bi", "4e", 0.25, 0.25, 0.1188], ["Al", "4c", 0.25, 0.75, 0.75], ["Al", "4d", 0.25, 0.75, 0], ["S", "16k", 0.0895, 0.5944, 0.6251]], "relaxed_in": "r²SCAN", "starting_structure": "a calculated one from the Materials Project"}, "ground_state": {"method": "r²SCAN", "program": "our DFT code", "energy_above_hull_meV_per_atom": 0, "magnetic_order": "none"}, "notes_on_the_results": {"notes": ["Aligned by the mean electrostatic potential, HSE06's valence-band top lies 0.30 eV below r²SCAN's, and its conduction-band bottom 0.11 eV above r²SCAN's, whose gap is 2.97 eV with the supercell's settings. These values leave out spin–orbit coupling, which narrows the ground state's gap by 0.96 eV. Unless it is said below, a deep level stays put while those edges move, so its depth changes by that edge's shift.", "It isn't clear whether one of its orbitals shifts with a band edge from r²SCAN to HSE06, which leaves its donor level unsettled.", "At a charge of 0, it has 2 Al at 1.79 Å, where S had 2 Al at 2.27 Å, and lies 0.8 Å off the site. At a charge of −1, with one unpaired electron and 74% of the atoms' spin on one Bi, it has 2 Al at 1.75 Å, where S had 2 Al at 2.27 Å, and lies 0.7 Å off the site. At a charge of −2, it has 2 Al at 1.72 Å, where S had 2 Al at 2.27 Å, and lies 0.7 Å off the site. At a charge of +4, it has 2 Al at 1.83 Å and 1 Bi at 2.21 Å, where S had 2 Al at 2.27 Å, and lies 0.6 Å off the site, and 4 Bi atoms have moved 1.3 to 1.8 Å off their sites.", "At a charge of +2 it or the atoms near it can rearrange, but the best such structure that was found didn't come out stable: it has 2 Al at 1.78 Å, where S had 2 Al at 2.27 Å, and lies 0.7 Å off the site, and one Bi atom has moved 1.2 Å towards the defect's site.", "At a charge of +4 at least one starting structure didn't settle, or rearranged the whole cell, and is left out.", "Where this defect's charge is +4, +3 or +2, an atom has left its site, or a carrier lies some way off, so the defect has no clear centre. The size correction's point charge is then put at whichever of several places, among the defect's parts, makes the correction largest. One point charge describes so extended a defect only roughly, so those energies and their levels are less sure.", "At a charge of −1, but for the move of the conduction-band bottom to HSE06's, electrons are bound hardly more deeply than in the perfect crystal, if at all, and may lie on the host. So that charge isn't counted. Whether a charge more negative than 0 is stable isn't known, since that turns on an energy that this method can't give.", "With the Fermi level at the valence-band top, the formation energy is 0.77 eV at a charge of +1. By these runs that charge is never stable.", "O₂ is taken as no richer than at 1000 K and 1 bar, and all else is at 0 K. With the Fermi level near enough to the valence-band top its energy may be below zero, and if so it would form until it had pushed the Fermi level back.", "Any figure here that rests on the energy at a charge of +3 or +2 may be only rough. The size correction takes the defect for one point charge, which fits at least one of its states there poorly.", "At one or more charges, the potentials at the distant atoms, on which the correction for the supercell's size is aligned, disagree among themselves. So that correction is unusually uncertain there, and the values that it's likeliest to spoil aren't given.", "With two or more holes, this defect may have a lower structure than the search found, since the atoms around it can then bond or move in more ways than were tried. So the values that this is likeliest to change aren't given, and the others are for the structures that were found."]}, "run_times": {"this_property": ["Our DFT code, r²SCAN single point (28 atoms, 18 k-points): 14 s on 4 vCPUs (AMD EPYC).", "Our DFT code, HSE06 single point with band energies (28 atoms, 18 k-points, bands at 4 k-points): 2.2 min on 32 vCPUs (AMD EPYC).", "Our DFT code, r²SCAN single point with band energies (28 atoms, 32 k-points, bands at 4 k-points): 23 s on 4 vCPUs (AMD EPYC).", "Our DFT code, r²SCAN DFPT Γ-point phonons, permittivity and Born charges with their ground state (28 atoms, 18 k-points, further k-points of its own for the field's response): 62 s on 16 vCPUs (AMD EPYC).", "pydefect, finite-size charge corrections, 52 runs: 2 to 9 s each on 4 vCPUs, summing to 3.8 min.", "Its runs, timed or not, include those on the perfect crystal, and any on an element, but not those behind its hull of competing phases."]}}